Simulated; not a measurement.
{"formula": "CrSnF4", "space_group": "C2/c", "property": "magnetic ground state among collinear orders", "method": {"name": "r²SCAN+U (U = 1 eV on Cr)", "program": "dft", "known_error": "On oxides and halides with a U in our tests, it told rightly whether a magnet has a net moment or is an antiferromagnet in 158 of 184, missed measured ordered moments by 0.3 μB on average, and gave an order to 10 of 11 that really have none. Its competing phases and elements may have used one too. Put on one zero, their energies agreed within 0.13 meV per atom in nine of ten, but about one magnetic run in fifty ended in another state."}, "notes": ["The moments are spins alone, and a site's is that within a sphere whose radius is about 0.4 of its atom's shortest bond.", "The values with spin–orbit coupling rest on a further run, with no atom moved and the spins started along c. All the others leave it out.", "In our tests on five chlorides and bromides, the gap in r²SCAN with a U was up to 1.5 eV too narrow. We have tested no fluoride, whose gap may be several eV too narrow."], "caution": "Some of these results are doubtful; see the notes after them.", "structure": {"cell": {"a": 14.036, "b": 4.958, "c": 5.358, "beta": 111.41}, "sites": [["Cr", "4c", 0.25, 0.25, 0], ["Sn", "4e", 0, 0.2471, 0.25], ["F", "8f", 0.0855, 0.072, 0.9926], ["F", "8f", 0.1969, 0.4381, 0.6484]], "relaxed_in": "r²SCAN+U (U = 1 eV on Cr)", "starting_structure": "a calculated one from the Alexandria database"}, "values": {"magnetic_order": "antiferromagnetic", "kind_of_order_is_decided_in_this_method": true, "net_moment_μB_per_formula_unit": 0.0, "site_moments_μB": {"Cr": [3.12, -3.12]}, "with_spin_orbit": {"sizes_of_spin_moments_μB": {"Cr": 3.12}}, "without_it_on_the_same_k_points": {"sizes_of_spin_moments_μB": {"Cr": 3.12}}, "list_of_orders": [{"order": "the ground state's order (spins opposed in none of the Cr–Cr pairs at 3.65 Å, none at 4.96 Å and all at 6.54 Å)", "energy_meV_per_magnetic_atom": -0.7}, {"order": "parallel spins", "energy_meV_per_magnetic_atom": 0}, {"order": "spins opposed in half of the Cr–Cr pairs at 3.65 Å, none at 4.96 Å and half at 6.54 Å", "energy_meV_per_magnetic_atom": 0.7}, {"order": "spins opposed in half of the Cr–Cr pairs at 3.65 Å, all at 4.96 Å and all at 6.54 Å", "energy_meV_per_magnetic_atom": 0.8}, {"order": "spins opposed in all of the Cr–Cr pairs at 3.65 Å, none at 4.96 Å and none at 6.54 Å", "energy_meV_per_magnetic_atom": 2.1}]}, "ground_state": {"method": "r²SCAN+U", "program": "dft", "energy_above_hull_meV_per_atom": 81}, "notes_on_the_results": {"notes": ["By their coarse meshes of k-points, the list's energies can be several meV off.", "The crystal's relaxation began in space group P-1 with 12 atoms in the primitive cell, and ended within 0.03 Å of the higher symmetry of space group C2/c.", "Spins are parallel out to 5.36 Å, and opposed in all of the Cr–Cr pairs at 6.53 Å and in none at 7.30 Å. The spins form alternating (100) layers, 6.5 Å apart.", "This is the lowest state found from ten collinear starts. The list's distances and energies, per Cr, are from rougher runs with fewer k-points, on the structure relaxed from parallel spins. With the two compared states relaxed and with the full k-points, this state lies 0.7 meV per Cr below parallel spins. The list leaves out further states, from +0.8 up.", "The electrons with a U may settle in several states, and this is the lowest that a search found in this cell."]}}